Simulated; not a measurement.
{"formula": "HfCoAl2", "space_group": "Cmcm", "property": "orbital make-up of the electronic states", "method": {"name": "r²SCAN, with Löwdin's projections of the states", "program": "our DFT code", "known_error": "In our tests on 61 crystals, our DFT code and VASP agreed within 0.05 eV on a centre and 1 point on a share nine times in ten, but another choice of orbitals often changes a share by 10 to 60% of itself, and typically moves a centre by 0.1 eV, or by 0.3 for an early metal's d and 0.7 for a metal's p."}, "notes": ["Our DFT code projects the states on free atoms' orbitals, made orthogonal by Löwdin's method, and our own script averages over energy, so counts and shares are approximate.", "A shell's centre is the mean energy of the middle 80% of its filled states, over all its element's atoms, and its marks are the means around their 10% and 90% points. Its count includes its share of the bonds, so a formally empty shell has one too.", "Energies are from the Fermi level, and states are counted down to −12 eV, or −17 for Hf 5d and Al 3p. A shell may have gaps between its marks, so its centre is a mean and needn't be a level. Weight in a distant band can pull a mark far out, and the centre too.", "Densities of states are of both spins, and are converged to about 5%, except beside narrow peaks and in dips. Those at the Fermi level are averaged over about 0.1 eV, so beside a steep edge they take in its tail.", "The rest of the states lies in shells that aren't named, such as most elements' outer s, or in no orbital, as between the atoms. Most metals' empty p shells aren't projected on, so their neighbours' counts and shares take in part of that weight.", "These states are calculated without spin–orbit coupling, which would split Hf 5d.", "The remaining notes are on the crystal's structure and ground state.", "r²SCAN puts the magnetic metals Cr, Fe and Co too low in energy beside many of their compounds, so one that has been made can seem unstable, most of all where that element is among its competing phases."], "values": {"filled_shells": {"Hf 5d": {"electrons_per_atom": 3.1, "centre_eV": -2.35, "lower_mark_eV": -5.7, "upper_mark_eV": -0.4}, "Co 3d": {"electrons_per_atom": 8.0, "centre_eV": -1.63, "lower_mark_eV": -3.1, "upper_mark_eV": -0.6}, "Al 3p": {"electrons_per_atom": 2.3, "centre_eV": -3.29, "lower_mark_eV": -7.0, "upper_mark_eV": -0.7}}, "states_at_the_fermi_level_per_eV_per_atom": 0.45, "mean_states_per_eV_per_atom_in_ranges_from_the_fermi_level": {"−1.5 to 0 eV": 1.02, "−0.3 to 0 eV": 0.56, "0 to 0.3 eV": 0.36, "0 to 1.5 eV": 0.48}, "shares_at_the_fermi_level_percent": {"Co 3d": 37, "Hf 5d": 33, "Al 3p": 22, "the rest": 8}, "states_at_the_fermi_level_per_eV_per_atom_of_its_element": {"Hf 5d": 0.6, "Co 3d": 0.67, "Al 3p": 0.2}}, "structure": {"cell": {"a": 3.963, "b": 9.323, "c": 6.605}, "sites": [["Hf", "4c", 0, 0.0682, 0.25], ["Co", "4c", 0, 0.7903, 0.25], ["Al", "8f", 0, 0.3538, 0.052]], "relaxed_in": "r²SCAN", "starting_structure": "a calculated one from the Alexandria database"}, "ground_state": {"method": "r²SCAN", "program": "our DFT code", "energy_above_hull_meV_per_atom": 20, "magnetic_order": "none"}, "notes_on_the_results": {"notes": ["Within 1.5 eV of the Fermi level the density of states, per eV and atom and averaged over about 0.1 eV, is highest (1.54) at −1.20 eV. It stays above half of that from −2.58 to −0.33 eV, which reaches beyond those 1.5 eV. Within 1.5 eV of the Fermi level it is lowest (0.23) at +0.45 eV."]}, "run_times": {"this_property": ["Our DFT code, r²SCAN single point with density of states (8 atoms, 600 k-points, 3,240-point k-mesh for the density of states): 25 s on 16 vCPUs (AMD EPYC)."]}}